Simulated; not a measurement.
{"formula": "Sr2OIBr", "space_group": "C2/m", "property": "spin–orbit splittings at the band edges", "method": {"name": "r²SCAN with spin–orbit coupling", "program": "dft", "known_error": "In our tests on 11 semiconductors with no atom heavier than tellurium, r²SCAN's split-off energies were typically 5% under the measured ones (in Carrier and Wei, arXiv:cond-mat/0403409), while its gaps are usually too narrow, and its spin splittings have had only one test against measurement (Sakano et al., arXiv:1205.3005)."}, "notes": ["The bands, and so the gap, were made self-consistent with spin–orbit coupling, with no atom moved.", "The crystal has an inversion, which with time reversal keeps every level twofold, so no band's spins are split.", "Coordinates of k are in the reciprocal axes of the conventional cell.", "The remaining notes are on the crystal's structure and ground state.", "The gap in r²SCAN+rVV10 is typically 20 to 30% too narrow, by our tests."], "values": {"r²SCAN_gap_without_the_coupling_eV": 4.1, "r²SCAN_gap_with_the_coupling_eV": 4.09, "valence_top_at": "near k = (0.83, 0.31, −0.46)", "conduction_bottom_at": "Γ", "valence_spin_splitting_meV": 0, "valence_spin_splitting_coefficient_α_eV_Å": 0, "conduction_spin_splitting_meV": 0, "conduction_spin_splitting_coefficient_α_eV_Å": 0}, "structure": {"cell": {"a": 15.632, "b": 4.377, "c": 9.55, "beta": 98.28}, "sites": [["Sr", "4i", 0.1586, 0, 0.4557], ["Sr", "4i", 0.3379, 0, 0.2078], ["O", "4i", 0.3092, 0, 0.4325], ["I", "4i", 0.3265, 0, 0.8494], ["Br", "4i", 0.0318, 0, 0.7162]], "relaxed_in": "r²SCAN+rVV10", "starting_structure": "a calculated one from the Alexandria database"}, "ground_state": {"method": "r²SCAN+rVV10", "program": "dft", "energy_above_hull_meV_per_atom": 45, "magnetic_order": "none"}, "notes_on_the_results": {"notes": ["Without the coupling, neither edge is a threefold level that lies clear of the other bands, so no split-off energy is given."]}, "run_times": {"this_property": ["r²SCAN single point, 2 runs (10 atoms): 9 s (36 k-points) and 28 s (120 k-points) on 4 vCPUs (Intel Xeon).", "r²SCAN single point with band energies (10 atoms, 36 k-points, bands at 86 k-points): 6 s on 16 vCPUs (AMD EPYC).", "r²SCAN single point with band energies (10 atoms, 36 k-points, bands at 20 k-points): 13 s on 4 vCPUs (Intel Xeon).", "r²SCAN+SOC single point with band energies (10 atoms, 36 k-points, with a search for the band edges over many further k-points): 13 s on 16 vCPUs (Intel Xeon).", "Together these used 8.4 vCPU-minutes."]}}